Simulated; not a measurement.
{"formula": "Rb2BaMo2O8", "space_group": "R-3m", "property": "elastic stiffness", "method": {"name": "r²SCAN, from the stresses under strains of about 1% with the atoms relaxed, at 0 K", "program": "dft", "known_error": "In our tests of r²SCAN on semiconductors and insulators without moments, the bulk modulus was typically 6% from the measured one (167 crystals), and the shear modulus 4%, mostly too high (57)."}, "notes": ["The constants are the independent ones, in Voigt's notation, with x along a and y in the plane of a and b.", "The first three moduli are a polycrystal's, as Hill's means of Reuss's and Voigt's bounds, and they give the sound speeds and the Debye temperature. The hydrostatic bulk modulus is a single crystal's, in the limit of zero pressure. The minimum conductivity is Cahill's estimate of what vibrations alone would carry in the same solid fully disordered, at high temperature, and isn't the crystal's.", "An elastically stable crystal can still have unstable vibrations.", "The remaining notes are on the crystal's structure and ground state.", "In a wide-gap oxide of Ti, V, Nb, Ta, Mo or W, the gap in r²SCAN is typically 0 to 15% below the measured edge of absorption, by our tests."], "structure": {"cell": {"a": 6.072, "c": 22.213}, "sites": [["Rb", "6c", 0, 0, 0.1965], ["Ba", "3a", 0, 0, 0], ["Mo", "6c", 0, 0, 0.4013], ["O", "6c", 0, 0, 0.3221], ["O", "18h", 0.1597, 0.8403, 0.5733]], "relaxed_in": "r²SCAN", "starting_structure": "a calculated one from the Materials Cloud three-dimensional crystals database, as copied in the data set Massive Atomic Diversity"}, "values": {"bulk_modulus_GPa": 37.8, "shear_modulus_GPa": 15.5, "young_modulus_GPa": 40.9, "poisson_ratio": 0.32, "elastically_stable": true, "elastic_constants_GPa": {"C11": 53.0, "C12": 27.0, "C13": 26.2, "C33": 80.2, "C44": 15.3, "C14": -0.2}, "density_g_per_cm3": 4.41, "hydrostatic_bulk_modulus_GPa": 37.2, "bulk_modulus_bounds_GPa": [37.2, 38.3], "shear_modulus_bounds_GPa": [15.1, 15.8], "universal_anisotropy_index": 0.26, "bulk_over_shear_modulus": 2.44, "young_moduli_along_x_y_z_GPa": [36.8, 36.8, 63.0], "linear_compressibilities_along_x_y_z_per_TPa": [10.7, 10.7, 5.47], "longitudinal_sound_speed_km_per_s": 3.64, "transverse_sound_speed_km_per_s": 1.87, "mean_sound_speed_km_per_s": 2.1, "debye_temperature_K": 238, "minimum_lattice_thermal_conductivity_W_per_m_K": 0.59}, "ground_state": {"method": "r²SCAN", "program": "dft", "energy_above_hull_meV_per_atom": 0, "magnetic_order": "none"}, "run_times": {"this_property": ["r²SCAN relaxation in a fixed cell for the elastic constants, 5 runs (13 atoms, 108 k-points): from 7 s (3 steps) to 18 s (6 steps) on 16 vCPUs (AMD EPYC), summing to 65 s."]}}